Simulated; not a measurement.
{"property": "migration barrier, by several methods", "host": "CdTe", "host_structure": "zinc-blende", "defect": "interstitial Sn", "charge": 2, "unpaired_electrons": 0, "definition": "The highest point of the lowest path that was found on which the guest can travel without end in at least one direction, counted from the defect's lowest form (a form is a relaxed local minimum), at a fixed charge and spin. As for diffusion in equilibrium, the path needn't pass through that form, though a guest that starts there has to get out of it first. The guest may take a host atom's site while that atom stays beside it (within 3.3 Å for the lowest form, unless the path has a lower one, and about 4.7 Å on the way, or 0.3 Å more in the larger cell). It leaves out the energy to form the defect, and any trapping at others. That path is r²SCAN's, for travel in all three dimensions. A rough first look in r²SCAN tried the charges +4, +2 and 0. This one was taken as the lowest of those over part of the gap. It needn't be the stable one at a given Fermi level.", "in_every_method": "The structures are r²SCAN's, in fixed supercells on the host's r²SCAN lattice, and the other methods' values are at those. A method shares the doubts of those that it builds on. There is no zero-point, thermal or spin–orbit term, and the two functionals have no added dispersion term. The values are for supercells with no spin polarisation, and a state with opposite moments on two parts of the defect can be lower. A charged cell has a uniform background, and no correction, which would nearly cancel in a barrier.", "check_against_measurements": "Only the two functionals were set against measurements of anything like this defect. The search can miss a lower form or path, which no later method would mend, and a measured barrier can include trapping or be along a harder direction.", "methods": [{"method": "r²SCAN", "program": "dft", "how": "Plane-wave PAW DFT, on the host's r²SCAN lattice, with the supercell fixed and all atoms free. Forms were relaxed from many starts and joined by climbing-image elastic bands, in r²SCAN at 420 eV, in 64 sites with 2×2×2 k-points. The search then went on from its low forms and hops in 128 sites with one mean-value k-point. In all it took 50 relaxations and 33 bands in r²SCAN. r²SCAN's barrier is from single points on the deciding structures, at 520 eV with 2×2×2 k-points. Those runs were made earlier, and aren't among the times below.", "known_error": "It missed 10 loosely measured barriers of interstitials, most in nitrides, by 0.43 eV on average (at worst 1.15 too low).", "barrier_eV": 0.81}, {"method": "HSE06", "program": "dft", "how": "r²SCAN's value, plus the change from r²SCAN to HSE06 in self-consistent single points, in 64 sites at 520 eV with 2×2×2 k-points.", "known_error": "With its own structures it did about as well as r²SCAN on those.", "barrier_eV": 0.9}, {"method": "RPA+ on r²SCAN's orbitals", "program": "dft", "how": "r²SCAN's value, plus the change from r²SCAN to exact exchange with random-phase correlation and a local short-range correction, evaluated once on r²SCAN's orbitals. That is for the whole cell of 64 sites at 500 eV, without the cores' correlation, at the one k-point (½, ½, 0).", "known_error": "It wasn't checked on this sort of defect, and was no nearer than r²SCAN to other guests' measured barriers. Another k-point moved its change by up to 0.24 eV in a test with a small gap, and by 0.03 or less in four others.", "barrier_eV": 0.81, "each_run_with_its_scf": ["49.4 minutes on 32 vCPUs, with 43 GiB", "50.5 minutes on 32 vCPUs, with 42 GiB"]}, {"method": "RPA+ on HSE06's orbitals", "program": "dft", "how": "HSE06's value, plus the change from HSE06 to exact exchange with random-phase correlation and a local short-range correction, evaluated once on HSE06's orbitals. That is for the whole cell of 64 sites at 500 eV, without the cores' correlation, at the one k-point (½, ½, 0).", "known_error": "It wasn't checked on this sort of defect, and was no nearer than r²SCAN to other guests' measured barriers. Other k-points moved its change by up to 0.05 eV in five hops in Si and Ge.", "barrier_eV": 0.81, "each_run_with_its_scf": ["99.2 minutes on 60 vCPUs, with 52 GiB", "127.9 minutes on 60 vCPUs, with 52 GiB"]}, {"method": "CCSD(T) embedded in RPA+", "program": "dft", "how": "The value in RPA+ on HSE06's orbitals, plus the change when coupled cluster with singles, doubles and perturbative triples replaces it for a region around the defect, in the same cell and at the same k-point. It keeps about 8 to 11 virtual natural orbitals for each occupied one, with an MP2 correction for more. The rest of the crystal stays in RPA+.", "known_error": "It wasn't checked on this sort of defect, and was no nearer than r²SCAN to other guests' measured barriers. A larger region or more virtual orbitals moved it by up to 0.03 eV in five simple closed-shell hops.", "why_null": "It wasn't run, since a region of whole shells, with all the nearest neighbours of the atoms that change, would have over about 48 occupied orbitals, the limit that was set for these machines' memory.", "barrier_eV": null}], "structures": {"about": "r²SCAN's places in the smaller cell, in Å, of the atoms near the change, at the minimum and then at the saddle, where like atoms are paired by nearness. The saddle needn't lie beside the minimum, so the arrows needn't show a single hop, and an atom's periodic image may be nearer to the guest than the place that is shown.", "unit_cell_ang": [[6.557, 0.0, 0.0], [0.0, 6.557, 0.0], [0.0, 0.0, 6.557]], "supercell_ang": [[0.0, 0.0, 13.115], [13.115, 0.0, 0.0], [0.0, 13.115, 0.0]], "atoms": ["Sn 0.00 0.00 0.00 → -1.01 -0.90 -0.89", "Cd -1.84 -1.82 -1.79 → -4.79 -1.51 -1.49", "Te -3.39 -3.39 -3.37 → -2.97 -3.04 -3.03", "Te -3.25 0.01 0.03 → -3.72 0.32 0.34", "Te -6.55 -3.25 0.03 → -6.56 -3.30 0.01", "Te -6.55 0.01 -3.23 → -6.56 -0.01 -3.28", "Te 0.01 0.01 -3.22 → 0.11 0.04 -3.44", "Te 0.01 -3.24 0.02 → 0.11 -3.46 0.07", "Cd 1.83 1.83 -1.79 → 1.70 1.66 -1.73", "Cd -1.78 1.83 1.85 → -1.56 1.80 1.82", "Cd 1.82 -1.80 1.85 → 1.70 -1.74 1.69", "Te 3.27 0.02 0.04 → 3.22 0.01 0.02", "Te 0.01 3.27 0.03 → 0.01 3.23 -0.03", "Te 0.00 0.00 3.29 → 0.01 -0.05 3.25"]}, "run_times": ["r²SCAN single point, in the DFT code, 2 runs (65 atoms): 41 to 48 s each on 16 vCPUs (AMD EPYC).", "HSE06 single point, in the DFT code, 2 runs (65 atoms): 307 to 457 s each on 16 vCPUs (AMD EPYC, Intel Xeon).", "RPA+ single point on r²SCAN's orbitals, in the DFT code, 2 runs (65 atoms): 2,965 to 3,031 s each on 32 vCPUs (AMD EPYC).", "RPA+ single point on HSE06's orbitals, in the DFT code, 2 runs (65 atoms): 5,951 to 7,676 s each on 60 vCPUs (Intel Xeon)."]}